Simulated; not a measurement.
{"formula": "Ni5InP", "space_group": "P4/mmm", "property": "relaxed structure and formation energy", "method": {"name": "r²SCAN", "program": "dft", "known_error": "On alloys and other crystals with few anions or none in our tests, it missed measured formation enthalpies by 0.05 eV per atom and volumes by 1.5% on average. Its competing phases and elements may have used any of our builds. Put on one zero, their energies agreed within 0.13 meV per atom in nine of ten, but about one magnetic run in fifty ended in another state."}, "notes": ["A learned potential took the relaxation's first steps, and DFT finished it. No distortion of lower symmetry was looked for, except any that an order of spins or orbitals brings, so the crystal may be unstable against one.", "The hull is built from a list of measured and predicted phases of these elements, in the same method. Most of those were relaxed by a learned potential and then loosely by DFT, which in a few left the potential's cell as it was.", "In our tests the cohesive energies of 22 transition metals missed by 0.4 eV per atom on average, and a compound carries its elements' errors in proportion.", "The states at the Fermi level are averaged over about 0.1 eV.", "A label such as Ni1 counts that element's sites, in the structure's order.", "Our list of phases has no other structure of this formula, so none was compared."], "values": {"formation_energy_eV_per_atom": -0.329, "energy_above_hull_meV_per_atom": 0, "cohesive_energy_eV_per_atom": 4.48, "band_gap_eV": 0.0, "states_at_fermi_level_per_eV_per_atom": 0.2, "unenhanced_sommerfeld_coefficient_mJ_per_K2_per_mol_of_atoms": 0.47, "density_g_per_cm3": 8.59, "volume_Å3_per_atom": 12.13, "magnetic_order": "none", "dimensions_of_bonding": 3, "is_polar": false, "nearest_neighbours_Å": {"Ni–P": 2.22, "Ni–In": 2.58}, "neighbours": {"Ni1": "4 In at 2.58 Å and 8 Ni at 2.64 Å [cuboctahedron]", "Ni2": "2 P at 2.22 Å (110° apart), 7 Ni (1 at 2.54, 4 at 2.58 and 2 at 2.64 Å) and 2 In at 2.64 Å", "In": "12 Ni (4 at 2.58 and 8 at 2.64 Å) [cuboctahedron]", "P": "8 Ni at 2.22 Å [PNi₈ cube]"}, "shortest_distances_of_other_pairs_Å": {"In–In": 3.65}, "lowest_mixture_of_other_formulas": [{"formula": "Ni21In2P6", "space_group": "Fm-3m", "share_of_atoms": 0.691, "formation_energy_eV_per_atom": -0.412, "structure_is_from": "the Materials Project"}, {"formula": "NiIn", "space_group": "P6/mmm", "share_of_atoms": 0.191, "formation_energy_eV_per_atom": -0.222, "structure_is_from": "the Materials Project"}, {"formula": "Ni", "share_of_atoms": 0.119}], "energy_above_that_mixture_meV_per_atom": -2}, "structure": {"cell": {"a": 3.652, "c": 6.368}, "sites": [["Ni", "1a", 0, 0, 0], ["Ni", "4i", 0, 0.5, 0.3004], ["In", "1c", 0.5, 0.5, 0], ["P", "1b", 0, 0, 0.5]], "relaxed_in": "r²SCAN", "before_relaxation": {"source": "a calculated one, made by putting other elements into a structure from the Materials Project or the Crystallography Open Database and relaxing it with the learned potential PET-OMat", "space_group": "P4/mmm", "cell": {"a": 3.673, "c": 6.453}, "sites": [["Ni", "1a", 0, 0, 0], ["Ni", "4i", 0, 0.5, 0.302], ["In", "1c", 0.5, 0.5, 0], ["P", "1b", 0, 0, 0.5]]}}, "notes_on_the_results": {"notes": ["The formation energy is relative to ferromagnetic fcc Ni, tetragonal In and black P (measured enthalpies usually start from red P or else from white P, which lies higher).", "The relaxed crystal is itself among the listed phases, one built by analogy with a form of Pt₅InP.", "No lower state came from starting with parallel spins.", "Its electrons could fill whole bands, but these overlap the next by at least 1.66 eV."]}, "run_times": {"relaxation_and_ground_state": ["The learned potential PET-OMat, first guess at the structure, which DFT may not use (7 atoms): 7 s on 4 vCPUs (AMD EPYC).", "r²SCAN single point, 5 runs (7 atoms): from 4 s (100 k-points, spin-polarised) to 10 s (384 k-points, spin-polarised, light settings) on 4 vCPUs, summing to 37 s.", "r²SCAN relaxation (7 atoms, 392 k-points, 6 steps): 5 s on 16 vCPUs (AMD EPYC).", "r²SCAN single point with band energies (7 atoms, 486 k-points, bands at 233 k-points): 23 s on 4 vCPUs (AMD EPYC 7R43).", "Together these used 5.8 vCPU-minutes."]}}